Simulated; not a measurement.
{"formula": "K2NiRhF6", "space_group": "I4/mmm", "property": "Bader charges", "method": {"name": "r²SCAN+U (U = 2.4 eV on Ni), with Bader's analysis of the density", "program": "our DFT code", "known_error": "In our tests on over 100 crystals, our DFT code's and VASP's mean charges of an element differed by 0.01 e in the median, and by about 0.3 e at most, in perchlorates, where our DFT code's match a calculation with all the electrons."}, "notes": ["A Bader charge is not an oxidation state: in a salt it's usually smaller, and in an alloy it also counts how the atoms share the space.", "Our own script averages the atoms' charges, and gives any maximum of the density on a bond between two like atoms of a non-metal or metalloid to those atoms.", "The remaining notes are on the crystal's structure and ground state.", "r²SCAN+U can choose the wrong magnetic order, or give one to a crystal that really has none."], "caution": "The crystal's structure or ground state is in some doubt; see the notes after the results.", "structure": {"cell": {"a": 5.722, "c": 8.565}, "sites": [["K", "4d", 0, 0.5, 0.25], ["Ni", "2a", 0, 0, 0], ["Rh", "2b", 0, 0, 0.5], ["F", "4e", 0, 0, 0.2288], ["F", "8h", 0.2481, 0.2481, 0]], "relaxed_in": "r²SCAN+U (U = 2.4 eV on Ni)", "starting_structure": "a calculated one from the Alexandria database"}, "values": {"mean_charges_e": {"K": 0.9, "Ni": 1.49, "Rh": 1.27, "F": -0.76}, "mean_basin_volumes_Å3": {"K": 18.4, "Ni": 8.4, "Rh": 14.3, "F": 13.4}}, "ground_state": {"method": "r²SCAN+U", "program": "our DFT code", "energy_above_hull_meV_per_atom": 99, "magnetic_order": "ferrimagnetic"}, "notes_on_the_results": {"notes": ["The remaining notes are on the crystal's structure and ground state.", "The crystal has moments on Rh, which has no U, and in our tests on such compounds the gap in r²SCAN+U was typically a third of HSE06's.", "The ground state leaves out spin–orbit coupling, which is strong on Rh, and can change or remove the moments, and with them the order and any gap."]}, "run_times": {"this_property": ["Our DFT code, r²SCAN+U single point with Bader charges (10 atoms, 7×7×7 k-mesh, spin-polarised): 75 s on 4 vCPUs (Intel Xeon)."]}}